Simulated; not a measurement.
{"formula": "Li2Au4AlSn", "space_group": "R-3m", "property": "optical response and colour of a metal", "method": {"name": "r²SCAN", "program": "dft", "known_error": "In our tests on 21 metals, its reflectance near 633 nm missed the measured one by 4 percentage points in the median, but by 19 to 28 in copper, TiN and AuAl₂, and in an earlier test by 38 in VN."}, "notes": ["The spectrum is that of independent particles, without local fields or spin–orbit coupling. The free electrons' damping isn't calculated, but taken as 0.1 eV. The transitions between bands are smeared by 0.1 eV, and their lifetimes, which would smooth peaks and dips, are left out.", "A reflectance is a flat surface's at normal incidence, and the colour is that of its mirror reflection in daylight. They and ε are means over polarisations. The film is free-standing and has that mean ε, and the sunlight is AM1.5G. The sphere is far smaller than the wavelength, and a value for a range is a mean over photon energy. The dip is the lowest clear local minimum from 390 to 750 nm, and its place is only rough.", "r²SCAN puts the filled d bands of Au too high, so any transitions from them begin too low, in a true metal by some tenths of an eV.", "The lowest plasmon is taken as the first energy at which ε₁ rises through zero with an ε₂ under 2, or under 5 if that zero is sharp. The strongest peak of energy loss can lie far higher. Over 8 eV ε₁ often grazes zero, so the plasmon can be many eV wide, and another zero could have counted. Its energy hasn't been tested against measurement."], "structure": {"cell": {"a": 4.51, "c": 22.724}, "sites": [["Li", "6c", 0, 0, 0.2484], ["Au", "6c", 0, 0, 0.1138], ["Au", "6c", 0, 0, 0.3666], ["Al", "3a", 0, 0, 0], ["Sn", "3b", 0, 0, 0.5]], "relaxed_in": "r²SCAN", "starting_structure": "a calculated one from the Alexandria database"}, "values": {"unscreened_plasma_energy_of_free_electrons_eV": 7.23, "least_unscreened_plasma_energy_over_polarisations_eV": 7.11, "polarisation_of_plasmon_and_onset": "none, as they are those of the mean ε", "lowest_plasmon_eV": 11.33, "interband_onset_eV": null, "reflectance_percent": {"450 nm": 74, "550 nm": 70, "633 nm": 68, "650 nm": 68}, "permittivity_at_633_nm": {"ε1": -13, "ε2": 24}, "dip_in_reflectance": {"wavelength_nm": 670, "reflectance_percent": 67}, "interband_ε2": {"0.5 eV": 56, "0.75 eV": 50, "1 eV": 45, "1.25 eV": 29, "1.5 eV": 21, "2 eV": 23, "3 eV": 7.7, "5 eV": 3.9}, "plasmonic_quality_−ε1/ε2_at_633_nm": 0.54, "colour_CIELAB": {"L*": 87, "a*": 1, "b*": -3, "C*": 3}, "sunlight_absorbed_by_an_opaque_piece_percent": 24, "daylight_through_a_10_nm_film_percent": 18, "width_of_hyperbolic_range_eV": 0.0, "absorption_of_a_small_sphere_in_water_um2_per_um3": {"400 to 700 nm": 12, "700 to 1350 nm": 3.2}, "mean_interband_ε2_from_800_to_2500_nm": 39}, "ground_state": {"method": "r²SCAN", "program": "dft", "energy_above_hull_meV_per_atom": 1, "magnetic_order": "none"}, "notes_on_the_results": {"notes": ["The free electrons' plasma energy is 7.23 eV (7.3 across c and 7.1 along c). The mean ε₁ first rises through zero at 9.27 eV, but with an ε₂ of 2.2 that is too damped to count as a plasmon. With such a loss a zero counts only if its width is under a fifth of its energy, and this one's width is more than that energy. The lowest zero that is sharp, or has little loss, is the plasmon at 11.33 eV.", "Up to 8 eV, the mean ε₂ of the transitions between bands has a local peak of 4.0 at 6.2 eV. It is already over 1 at 0.3 eV, the lowest energy that is looked at, so no onset is given. A clear window, in which it stays under 1 just above the plasmon, is looked for only where the plasmon lies under 5 eV.", "Between 0.5 and 5 eV, a small sphere of it in water absorbs with its most prominent peak at 4.27 eV, where its cross-section for each volume is 132 μm² per μm³ and ε is −3.6 + 3.3i for the polarisation that absorbs most. The sphere's plasmon needs ε₁ near −3.5 and a small ε₂."]}, "run_times": {"this_property": ["r²SCAN single point with independent-particle optics (8 atoms, 500 k-points, 92 bands, k·p interpolation between the k-points): 92 s on 4 vCPUs (Intel Xeon)."]}}